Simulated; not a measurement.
{"formula": "MgV3O8", "space_group": "P2_1/c", "property": "orbital make-up of the electronic states", "method": {"name": "r²SCAN+U (U = 1 eV on V), with Löwdin's projections of the states", "program": "our DFT code", "known_error": "In our tests on eleven compounds of Cr to Ni, VASP's U, which acts on other orbitals than our DFT code's, gave the d states 1 to 9 points more of the valence edge, in one made the lowest empty state another band's, and moved the d states' centre up by up to 0.4 eV and the anion's p down by up to 0.6 in the five where those were compared, while another choice of orbitals often changes a share by 10 to 60% of itself."}, "notes": ["Our DFT code projects the states on free atoms' orbitals, made orthogonal by Löwdin's method, and our own script averages over energy, so counts and shares are approximate.", "A shell's centre is the mean energy of the middle 80% of its filled states, over all its element's atoms, and its marks are the means around their 10% and 90% points. Its count includes its share of the bonds, so a formally empty shell has one too.", "What a shell has below the lowest energy that is counted, as in the 2s bands of N, O and F, is left out, so its count can be short.", "Energies are from the valence-band top, and states are counted down to −12 eV. A shell may have gaps between its marks, so its centre is a mean and needn't be a level. Weight in a distant band can pull a mark far out, and the centre too.", "The U lowers the filled states of the shell that it acts on and raises the empty ones, so these figures depend on its size.", "The shares of the highest filled and the lowest empty state are means over any states that are degenerate with them. Those within 0.3 eV can differ, since a flatter band nearby can outweigh that state.", "The rest of the states lies in shells that aren't named, such as most elements' outer s, or in no orbital, as between the atoms. Most metals' empty p shells aren't projected on, so their neighbours' counts and shares take in part of that weight.", "The remaining notes are on the crystal's structure and ground state.", "r²SCAN+U can choose the wrong magnetic order, or give one to a crystal that really has none.", "A U can give moments to a compound with one d electron that really has none, as it does the metal SrVO₃, and VO₂, whose ions really pair."], "caution": "The crystal's structure or ground state is in some doubt; see the notes after the results.", "structure": {"cell": {"a": 7.733, "b": 8.546, "c": 10.354, "beta": 119.47}, "sites": [["Mg", "4e", 0.2021, 0.1853, 0.3842], ["V", "4e", 0.2107, 0.5015, 0.1843], ["V", "4e", 0.2382, 0.6792, 0.8997], ["V", "4e", 0.2754, 0.5074, 0.6221], ["O", "4e", 0.1075, 0.1557, 0.7152], ["O", "4e", 0.1306, 0.6682, 0.2311], ["O", "4e", 0.1886, 0.5041, 0.007], ["O", "4e", 0.1887, 0.6666, 0.5154], ["O", "4e", 0.2034, 0.1526, 0.0235], ["O", "4e", 0.2151, 0.5032, 0.7642], ["O", "4e", 0.461, 0.0148, 0.8039], ["O", "4e", 0.4787, 0.6937, 0.9888]], "relaxed_in": "r²SCAN+U (U = 1 eV on V)", "starting_structure": "a calculated one from the Materials Project"}, "values": {"filled_shells": {"V 3d": {"electrons_per_atom": 2.9, "centre_eV": -4.34, "lower_mark_eV": -5.8, "upper_mark_eV": -1.4}, "O 2p": {"electrons_per_atom": 4.8, "centre_eV": -3.68, "lower_mark_eV": -5.6, "upper_mark_eV": -1.9}}, "shares_within_0.3_eV_of_the_valence_band_top_percent": {"V 3d": 76, "O 2p": 22, "the rest": 2}, "shares_within_0.3_eV_of_the_conduction_band_bottom_percent": {"V 3d": 77, "O 2p": 19, "the rest": 4}, "shares_of_the_highest_filled_state_percent": {"V 3d": 72, "O 2p": 26, "the rest": 2}, "shares_of_the_lowest_empty_state_percent": {"V 3d": 80, "O 2p": 16, "the rest": 4}, "other_spins_edge_below_the_valence_band_top_eV": 1.38, "other_spins_edge_above_the_conduction_band_bottom_eV": 0.06, "top_and_bottom_have_opposite_spins": false}, "ground_state": {"method": "r²SCAN+U", "program": "our DFT code", "energy_above_hull_meV_per_atom": 3, "magnetic_order": "ferromagnetic", "kind_of_order_is_decided_in_this_method": false}, "notes_on_the_results": {"notes": ["The remaining notes are on the crystal's structure and ground state.", "The magnetic order is undecided, since the lowest states are too close to rank with confidence.", "The electrons with a U may settle in several states, and this is the lowest that a search found in this cell."]}, "run_times": {"this_property": ["Our DFT code, r²SCAN+U single point with density of states (48 atoms, 36 k-points, 336-point k-mesh for the density of states, spin-polarised): 4.8 min on 16 vCPUs (AMD EPYC)."]}}